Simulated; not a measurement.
{"formula": "ScGe2", "space_group": "Cmcm", "property": "dilute substitutional solute", "of": {"solute": "B", "on_the_site_of": "Ge"}, "method": {"name": "r²SCAN supercell, relaxed in a fixed cell and corrected for its strain", "program": "dft", "known_error": "In pure non-magnetic metals, plain r²SCAN missed 22 measured heats of solution by 0.13 eV on average and up to 0.5, 32 changes of volume by 0.6 Å³ and up to 3.8, with transition metals' the worst, and 18 bindings with a vacancy by 0.07 eV and up to 0.2, and all three heats at saturation were 0.3 to 0.7 eV too high; no compound was checked."}, "notes": ["One atom of B took the place of one of Ge in a supercell of 54 atoms that repeats every 9.5 Å, and the atoms were relaxed in the fixed cell. Each of two unlike sites was calculated.", "An element's sites are numbered in the order in which the structure lists them."], "caution": "Some of these results are doubtful; see the notes after them.", "values": {"replaces": "Ge", "site": ["Ge", "4c", 0, 0.4444, 0.25], "heat_of_solution_from_its_element_eV": 1.29, "chemical_potential_of_the_replaced_atom_for_that_heat_from_its_element_eV": 0.0, "heat_of_solution_at_saturation_eV": 1.75, "change_of_volume_Å3_per_solute_atom": -10.1}, "structure": {"cell": {"a": 3.862, "b": 15.099, "c": 3.786}, "sites": [["Sc", "4c", 0, 0.103, 0.25], ["Ge", "4c", 0, 0.4444, 0.25], ["Ge", "4c", 0, 0.7482, 0.25]], "relaxed_in": "r²SCAN", "starting_structure": "a calculated one from the Materials Project"}, "ground_state": {"method": "r²SCAN", "program": "dft", "energy_above_hull_meV_per_atom": 21, "magnetic_order": "none"}, "notes_on_the_results": {"notes": ["Its heat of solution on Ge1 is 1.29 eV, counted from α-rhombohedral B (space group R-3m). By these energies the host lies above a mixture of other phases, and so can't grow in equilibrium. The conditions that those would set stand in for its growth, with a chemical potential, counted from the element at 0 K, of 0.00 eV for Ge. The heat would be 2.27 eV on Ge2. At saturation the heat on Ge1 is 1.75 eV, with chemical potentials, counted from the elements at 0 K, of −0.46 eV for B and 0.00 eV for Ge, in equilibrium with elemental Ge, solid ScGe from the Materials Project and solid ScB₂ from the Materials Project. The higher the heat at saturation, the less dissolves there. The other elements' sites weren't calculated, and may be cheaper. The host lies 21 meV per atom above its competing phases of other formulas, and is taken as level with them for the chemical potentials, which is a convention: setting them by the host and some of those phases could move a heat by many times that much.", "With the B on Ge1, relaxing moves the nearest atoms: 2 Ge by 0.14 Å inwards; 4 Sc by 0.13 Å inwards. The B ends 0.50 Å off the site, and as nearest neighbours has 2 Ge at 2.10 Å and 6 Sc at 2.71 to 2.83 Å. By the cell's stress and the host's bulk modulus, each atom of B would shrink the crystal by 10.1 Å³, or 55% of a mean atom's volume. For the fixed cell's strain, 0.02 eV has been taken off its energy there. This state has no moments, and no run started with one on the solute.", "On Ge2 the B would change the volume by −8.1 Å³, and has 4 Ge at 2.35 Å and 4 Sc at 2.85 to 3.02 Å.", "No site between the atoms was calculated, and B usually prefers one in a metal. Each cell was relaxed again after the B had been pushed 0.3 Å off its place, so that no symmetry could hold it. That gained no more than 0.02 eV. A lower form may still have been missed. Zero-point motion and the entropy of vibrations are left out.", "The remaining notes are on the crystal's structure and ground state.", "An estimate puts this formula's other structure higher. It rests on a stored DFT result in the DFT code's r²SCAN."]}, "run_times": {"this_property": ["Choice of a supercell: 2 s on 16 vCPUs (AMD EPYC).", "r²SCAN single point (6 atoms, 1,296 k-points): 15 s on 4 vCPUs (AMD EPYC).", "r²SCAN single point, 2 runs (6 atoms, 1,296 k-points): 17 to 18 s each on 4 vCPUs (AMD EPYC).", "r²SCAN single point, 4 runs (54 atoms): from 46 s (16 k-points, spin-polarised) to 2.0 min (144 k-points) on 16 vCPUs (AMD EPYC), summing to 5.2 min.", "r²SCAN relaxation in a fixed cell, 6 runs (54 atoms, 16 k-points): from 28 s (4 steps) to 58 s (5 steps) on 16 vCPUs (AMD EPYC), summing to 4.0 min.", "Together these used 2.5 vCPU-hours.", "Its runs, timed or not, include those on the perfect crystal, but not any shared ones behind its elements' energies and its competing phases."]}}